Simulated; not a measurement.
{"formula": "La5BiS4", "space_group": "C2/m", "property": "plasma frequency and Fermi velocity", "method": {"name": "r²SCAN+rVV10", "program": "The DFT code and BoltzTraP2 26.3.1", "known_error": "In our tests on 28 metals, its plasma frequencies missed the measured ones by 13% in the median and were mostly too high, most of all in the magnets Fe and FeSn, at 1.7 and 2.6 times the measured."}, "notes": ["BoltzTraP2 interpolated the bands from 1667 irreducible k-points. The sums over the Fermi surface are at 300 K, without spin–orbit coupling. The plasma frequency is Drude's, unscreened. All electrons are taken to have one mean free path λ, which isn't calculated. Correlations that make electrons heavier are left out."], "values": {"plasma_frequency_eV": 3.58, "rms_fermi_velocity_1e5_m_per_s": 4.99, "resistivity_times_mean_free_path_1e-16_ohm_m2": 19.9, "lowest_plasma_frequency_eV": 3.24, "highest_plasma_frequency_eV": 3.76, "resistivity_times_mean_free_path_along_best_axis_1e-16_ohm_m2": 18.3, "resistivity_times_mean_free_path_along_worst_axis_1e-16_ohm_m2": 24.0}, "structure": {"cell": {"a": 14.065, "b": 4.266, "c": 10.443, "beta": 119.32}, "sites": [["La", "2a", 0, 0, 0], ["La", "4i", 0.2069, 0, 0.8176], ["La", "4i", 0.39, 0, 0.6125], ["Bi", "2c", 0, 0, 0.5], ["S", "4i", 0.2044, 0, 0.2924], ["S", "4i", 0.4062, 0, 0.1034]], "relaxed_in": "r²SCAN+rVV10", "starting_structure": "a calculated one from the Alexandria database"}, "ground_state": {"method": "r²SCAN+rVV10", "program": "dft", "energy_above_hull_meV_per_atom": 59, "magnetic_order": "none"}, "notes_on_the_results": {"notes": ["The plasma frequency is 3.76 eV along b, 3.72 at 8° from a and 3.24 at 8° from the normal to the ab plane, with a root mean square of 3.58. On their own k-mesh, these sums have 0.54 states per eV and atom at the Fermi level.", "The resistivity times λ is 18.3 × 10⁻¹⁶ Ω m² along b, 18.4 at 5° from a and 24.0 at 5° from the normal to the ab plane, with a harmonic mean of 19.9."]}, "run_times": {"this_property": ["r²SCAN+rVV10 single point with band energies, 7 runs (10 atoms, 189 k-points): from 9 s (bands at 85 k-points) to 1.7 min (bands at 1,667 k-points) on 16 vCPUs, summing to 4.2 min.", "BoltzTraP2, band interpolation and Boltzmann transport, 4 runs (10 atoms, 5 bands): from 3 s (85 irreducible k-points) to 20 s (1,667 irreducible k-points) on 4 vCPUs (AMD EPYC), summing to 32 s.", "Together these used 69 vCPU-minutes."]}}